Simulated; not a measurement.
{"formula": "Ti3IrPtIn3", "space_group": "P-6", "property": "magnetic ordering temperature, exchange couplings and magnons", "method": {"name": "r²SCAN linear response, with a classical Monte Carlo", "program": "The DFT code and UppASD 6.0.2"}, "notes": ["The spins are turned slightly, with all the electrons free to relax, and the energy is mapped on E = −Σ J e·e over pairs of unit vectors, so a positive J favours parallel spins.", "The Curie–Weiss temperature is much rougher than an ordering temperature, and can have the wrong sign where couplings compete.", "A coupling's neighbours are the number of such pairs that an atom of its first site has, on average.", "The values leave out spin–orbit coupling."], "caution": "Some of these results are doubtful; see the notes after them.", "values": {"curie_temperature_K": null, "mean_field_temperature_K": 121, "curie_weiss_temperature_K": 106, "model_keeps_the_order": true, "magnon_bandwidth_meV": 263, "mean_spins_with_what_they_induce_μB": {"Ti": 0.41}, "chief_couplings": [{"pair": "Ti–Ti", "distance_Å": 3.02, "neighbours": 2, "spins": "parallel", "J_meV": 11.5}, {"pair": "Ti–Ti", "distance_Å": 3.77, "neighbours": 1, "spins": "opposed", "J_meV": -0.7}, {"pair": "Ti–Ti", "distance_Å": 3.96, "neighbours": 1, "spins": "opposed", "J_meV": -0.6}, {"pair": "Ti–Ti", "distance_Å": 6.05, "neighbours": 2, "spins": "parallel", "J_meV": 2.6}, {"pair": "Ti–Ti", "distance_Å": 6.08, "neighbours": 2, "spins": "opposed", "J_meV": -0.8}, {"pair": "Ti–Ti", "distance_Å": 7.98, "neighbours": 12, "spins": "parallel", "J_meV": {"from": -0.32, "to": 0.24}}]}, "structure": {"cell": {"a": 7.389, "c": 3.025}, "sites": [["Ti", "3j", 0.0744, 0.3245, 0], ["Ir", "1b", 0, 0, 0.5], ["Pt", "1d", "1/3", "2/3", 0.5], ["In", "3k", 0.4316, 0.3361, 0.5]], "relaxed_in": "r²SCAN", "starting_structure": "a calculated one from the Open Quantum Materials Database"}, "ground_state": {"method": "r²SCAN", "program": "dft", "energy_above_hull_meV_per_atom": 2, "magnetic_order": "ferrimagnetic", "kind_of_order_is_decided_in_this_method": false}, "notes_on_the_results": {"notes": ["In this calculation it is a metal.", "All of one atom's couplings add up to: Ti +31.3 meV. In such a sum each counts as positive where it favours this order. The model fades them out between 12 and 24 Å, and each sum is of the faded ones, though the chief couplings are given whole. In the model, parallel spins lie 1.9 meV per spin above this order, with the structure held.", "This order isn't quite stable in the model, but cooling it in UppASD finds nothing that is lower by a thousandth of its energy. But the DFT code, with all the couplings that its k-mesh gives and none faded out, warned that the order is unstable. So it is doubtful that the order holds, though the model keeps it.", "In a classical Monte Carlo (UppASD) it orders at 52 K, against 121 K in mean field. In two directions or three the order has next to no stiffness against a slow twist, since its couplings are weak there, or cancel. The Monte Carlo's figure then rests on what little holds the order together, and on the shape of the sample that was simulated, so it isn't given as a value. Whether and where the real crystal orders would also depend on quantum fluctuations and on the anisotropy, which is left out. In a ferrimagnet the Curie–Weiss temperature describes only the susceptibility far above the transition, and says little about the transition itself.", "The magnons are from linear spin-wave theory without anisotropy, and the long waves' energy doesn't go as the square of their wavevector, so no stiffness is given for them. The higher magnons would be broadened by the electrons' spin flips. The model holds these small moments at a fixed size, so its magnons may be far off.", "The response is on a k-mesh of 672 points, with a smearing of 0.1 eV.", "A metal's distant couplings converge slowly. In our test on 142 metals of up to 16 atoms, by the force theorem, a k-mesh 1.5 times as fine, with the couplings faded out by 36 Å, changed the mean-field temperature by a median 1%. It changed those stiffnesses and magnon speeds that we would give as values by a median 3%, and one in ten by over 14%, and it reversed the order's stability against small turns in 9 of the metals.", "The remaining notes are on the crystal's structure and ground state.", "DFT often gives a metal weak moments that the real one lacks, so this one's may not be real.", "In its magnetic order, a distortion strains the crystal by up to 0.3% and shifts atoms by up to 0.03 Å, which is averaged out in the structure that is given."]}, "run_times": {"this_property": ["r²SCAN single point (8 atoms, 120 k-points, spin-polarised, light settings): 19 s on 4 vCPUs (AMD EPYC).", "r²SCAN single point with exchange couplings (8 atoms, 672 k-points, spin-polarised): 25 min on 16 vCPUs (Intel Xeon).", "UppASD, classical Heisenberg Monte Carlo temperature scan with the model's ground state and spin waves (2 spins and 822 couplings per cell, supercells of some thousands of spins): 6.9 min on 2 vCPUs (AMD EPYC).", "Together these used 6.9 vCPU-hours."]}}